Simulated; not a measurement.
{"formula": "KCuSe", "space_group": "P6_3/mmc", "property": "relaxed structure and formation energy", "method": {"name": "r²SCAN", "program": "dft", "known_error": "On compounds other than oxides and halides in our tests, it missed measured formation enthalpies by 0.06 eV per atom and volumes by 1.6% on average. Its competing phases and elements may have used any of our builds. Put on one zero, their energies agreed within 0.13 meV per atom in nine of ten, but about one magnetic run in fifty ended in another state."}, "notes": ["A learned potential took the relaxation's first steps, and DFT finished it. No distortion of lower symmetry was looked for, except any that an order of spins or orbitals brings, so the crystal may be unstable against one.", "The hull is built from a list of measured and predicted phases of these elements, in the same method. Most of those were relaxed by a learned potential and then loosely by DFT, which in a few left the potential's cell as it was.", "In our tests the cohesive energies of 22 transition metals missed by 0.4 eV per atom on average, and a compound carries its elements' errors in proportion.", "The formation energy is relative to bcc K, fcc Cu and trigonal Se.", "A real form can lie above another if it is made at high pressure or temperature. DFT can also misrank two forms, as r²SCAN puts rutile above anatase, and hcp Co above bcc.", "r²SCAN puts Cu's and Ag's filled d levels too high, so such a compound's gap is typically 0.6 to 1.1 eV too narrow, and can close."], "caution": "Some of these results are doubtful; see the notes after them.", "values": {"formation_energy_eV_per_atom": -0.81, "energy_above_hull_meV_per_atom": 13, "cohesive_energy_eV_per_atom": 3.23, "band_gap_eV": 0.61, "gap_is_direct": true, "least_direct_gap_eV": 0.61, "density_g_per_cm3": 4.18, "volume_Å3_per_atom": 24.08, "magnetic_order": "none", "dimensions_of_bonding": 3, "is_polar": false, "nearest_neighbours_Å": {"Cu–Se": 2.4, "K–Cu": 3.4}, "neighbours": {"K": "6 Cu at 3.40 Å, 6 Se at 3.40 Å and 6 K at 4.16 Å [KSe₆ octahedron, angles 75 to 105°]", "Cu": "3 Se at 2.40 Å and 6 K at 3.40 Å [CuSe₃ trigonal plane]", "Se": "3 Cu at 2.40 Å and 6 K at 3.40 Å"}, "lowest_mixture_of_other_formulas": [{"formula": "K3Cu4Se4", "space_group": "Pbam", "share_of_atoms": 0.611, "formation_energy_eV_per_atom": -0.764, "structure_is_by_analogy": true}, {"formula": "K3CuSe2", "space_group": "R-3c", "share_of_atoms": 0.333, "formation_energy_eV_per_atom": -1.067, "structure_is_by_analogy": true}, {"formula": "Cu", "share_of_atoms": 0.056}], "energy_above_that_mixture_meV_per_atom": 13}, "measured": ["Measured at an unlisted temperature: a = 4.180 Å and c = 9.540 Å (Zeitschrift für Naturforschung B 33, 370, 1978; COD 7221372). The relaxed volume is 0.1% larger.", "Measured: volume 24.06 Å³/atom (diffraction)."], "structure": {"cell": {"a": 4.157, "c": 9.654}, "sites": [["K", "2a", 0, 0, 0], ["Cu", "2c", "1/3", "2/3", 0.25], ["Se", "2d", "1/3", "2/3", 0.75]], "relaxed_in": "r²SCAN", "before_relaxation": {"source": "a measured one from the Crystallography Open Database", "space_group": "P6_3/mmc", "cell": {"a": 4.18, "c": 9.54}, "sites": [["K", "2a", 0, 0, 0], ["Cu", "2c", "1/3", "2/3", 0.25], ["Se", "2d", "1/3", "2/3", 0.75]]}}, "notes_on_the_results": {"notes": ["With a gap as narrow as this crystal's, r²SCAN can put the wrong valley lowest, as it does in Ge.", "Through its 3 Se, Cu shares corners with 6 Cu (Cu–Se–Cu 120°). That count leaves out K.", "Another structure of this formula, one from Alexandria in space group Cmcm, lies 8 meV per atom below the crystal. That structure has a formation energy of −0.818 eV per atom and 29.9 Å³ per atom, and is listed with 6 atoms in its primitive cell. On its own mesh of k-points, that structure's gap is 1.7 eV in r²SCAN.", "The relaxed crystal is itself among the listed phases, one from the Materials Project, and the Materials Project or the COD lists a sample in its space group.", "No moments survive from a start with parallel spins.", "The band gap is direct, at Γ."]}, "run_times": {"relaxation_and_ground_state": ["r²SCAN single point, 3 runs (6 atoms): from 8 s (400 k-points) to 9 s (324 k-points) on 4 vCPUs (AMD EPYC), summing to 26 s.", "r²SCAN relaxation (6 atoms, 147 k-points, 5 steps): 9 s on 4 vCPUs (AMD EPYC).", "r²SCAN single point with band energies, 2 runs (6 atoms, 256 k-points): 6 s (bands at 3 k-points) and 16 s (bands at 104 k-points) on 4 vCPUs (AMD EPYC).", "Together these used 3.8 vCPU-minutes."]}}